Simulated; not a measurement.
{"formula": "Mn2SiF8", "space_group": "C2/m", "property": "lattice thermal conductivity", "of": {"temperature_K": 300}, "method": {"name": "harmonic phonons by finite displacements in r²SCAN+U", "program": "Our DFT code for the forces and phonopy 4.13 for the interpolation, with our own scripts for the force constants and sums", "known_error": "In our tests of r²SCAN, 11 of 136 crystals with a measured structure had an imaginary mode, and in 7 crystals whose lowest mode was at 20i to 73i cm⁻¹, VASP's lay within 9 cm⁻¹ of it."}, "notes": ["Wavevectors q are in the reciprocal axes of the conventional cell.", "The remaining notes are on the crystal's structure and ground state.", "In our tests on five chlorides and bromides, the gap in r²SCAN with a U was up to 1.5 eV too narrow. We have tested no fluoride, whose gap may be several eV too narrow.", "r²SCAN+U can choose the wrong magnetic order, or give one to a crystal that really has none."], "caution": "Some of these results are doubtful; see the notes after them.", "values": {"conductivity_W_per_m_K": null}, "structure": {"cell": {"a": 8.738, "b": 6.752, "c": 4.301, "beta": 107.3}, "sites": [["Mn", "4i", 0.3448, 0, 0.6579], ["Si", "2a", 0, 0, 0], ["F", "4i", 0.1212, 0, 0.768], ["F", "4i", 0.4058, 0, 0.2051], ["F", "8j", 0.1187, 0.1771, 0.2405]], "relaxed_in": "r²SCAN+U (U = 1.7 eV on Mn)", "starting_structure": "a calculated one from the Alexandria database"}, "ground_state": {"method": "r²SCAN+U", "program": "our DFT code", "energy_above_hull_meV_per_atom": 43, "magnetic_order": "antiferromagnetic"}, "notes_on_the_results": {"notes": ["No conductivity was calculated, since the Boltzmann equation needs every phonon to be real.", "There are imaginary modes at 1 of the 6 wavevectors that were calculated. The lowest calculated mode is 37i cm⁻¹ at q = (0, 0, 1/2). It has 100% of its kinetic energy on F. F moves furthest. So the crystal would distort at 0 K, unless zero-point motion prevents it. Heat can make such a structure stable, which harmonic phonons can't show.", "The remaining notes are on the crystal's structure and ground state.", "The crystal's relaxation moved far from the starting structure."]}, "run_times": {"this_property": ["Our DFT code, r²SCAN+U single point (22 atoms, 48 k-points, spin-polarised): 21 s on 4 vCPUs (Intel Xeon).", "Our DFT code, r²SCAN+U single point, 91 runs (spin-polarised): from 5 s (22 atoms, 48 k-points) to 35 s (44 atoms, 24 k-points) on 16 vCPUs, summing to 31 min.", "Our DFT code, PBEsol+U single point (22 atoms, 45 k-points, spin-polarised): 9 s on 4 vCPUs (AMD EPYC).", "Our DFT code, PBEsol+U single point (22 atoms, 180 k-points, spin-polarised): 9 s on 16 vCPUs (Intel Xeon).", "Our DFT code, PBEsol+U relaxation (22 atoms, 45 k-points, spin-polarised, 6 steps): 14 s on 16 vCPUs (Intel Xeon).", "Our DFT code, PBEsol+U single point with band energies, 2 runs (22 atoms, 180 k-points, spin-polarised): 17 s (bands at 26 k-points) and 24 s (bands at 76 k-points) on 16 vCPUs (Intel Xeon).", "Our DFT code, PBEsol+U DFPT permittivity and Born charges with their ground state (22 atoms, 45 k-points, further k-points of its own for the field's response, spin-polarised): 31 s on 16 vCPUs (Intel Xeon).", "phonopy, phonon spectrum and thermal properties from given force constants (11 atoms): 4 s on 4 vCPUs (AMD EPYC).", "phonopy, phonon density of states from given force constants (11 atoms): 3 s on 4 vCPUs (AMD EPYC).", "Together these used 8.8 vCPU-hours."]}}